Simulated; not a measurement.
{"formula": "CoNi4Zn", "space_group": "P4/mmm", "property": "optical response and colour of a metal", "method": {"name": "r²SCAN", "program": "dft", "known_error": "In our tests on 21 metals, its reflectance near 633 nm missed the measured one by 4 percentage points in the median, but by 19 to 28 in copper, TiN and AuAl₂, and in an earlier test by 38 in VN."}, "notes": ["The spectrum is that of independent particles, without local fields or spin–orbit coupling. The free electrons' damping isn't calculated, but taken as 0.1 eV. The transitions between bands are smeared by 0.1 eV, and their lifetimes, which would smooth peaks and dips, are left out.", "A reflectance is a flat surface's at normal incidence, and the colour is that of its mirror reflection in daylight. They and ε are means over polarisations. The film is free-standing and has that mean ε, and the sunlight is AM1.5G. The sphere is far smaller than the wavelength, and a value for a range is a mean over photon energy.", "These are the figures of the magnetic order that is given, and can change much with that order. The plasma energy and colour can be far off if the moments are false.", "The lowest plasmon is taken as the first energy at which ε₁ rises through zero with an ε₂ under 2, or under 5 if that zero is sharp. The strongest peak of energy loss can lie far higher. Over 8 eV ε₁ often grazes zero, so the plasmon can be many eV wide, and another zero could have counted. Its energy hasn't been tested against measurement.", "The remaining notes are on the crystal's structure and ground state.", "r²SCAN puts the magnetic metals Cr, Fe and Co too low in energy beside many of their compounds, so one that has been made can seem unstable, most of all where that element is among its competing phases.", "r²SCAN can give a metal moments that are too large, or that the real one lacks, and can choose the wrong order."], "caution": "The crystal's structure or ground state is in some doubt; see the notes after the results.", "structure": {"cell": {"a": 2.502, "c": 10.418}, "sites": [["Co", "1a", 0, 0, 0], ["Ni", "2g", 0, 0, 0.3279], ["Ni", "2h", 0.5, 0.5, 0.1642], ["Zn", "1d", 0.5, 0.5, 0.5]], "relaxed_in": "r²SCAN", "starting_structure": "a calculated one from the Alexandria database"}, "values": {"unscreened_plasma_energy_of_free_electrons_eV": 4.89, "least_unscreened_plasma_energy_over_polarisations_eV": 3.02, "polarisation_of_plasmon_and_onset": "across c", "lowest_plasmon_eV": 11.77, "interband_onset_eV": null, "reflectance_percent": {"450 nm": 63, "550 nm": 63, "633 nm": 67, "650 nm": 68}, "permittivity_at_633_nm": {"ε1": -12, "ε2": 19}, "interband_ε2": {"0.5 eV": 118, "0.75 eV": 78, "1 eV": 53, "1.25 eV": 34, "1.5 eV": 27, "2 eV": 19, "3 eV": 11, "5 eV": 6.0}, "plasmonic_quality_−ε1/ε2_at_633_nm": 0.62, "colour_CIELAB": {"L*": 84, "a*": 1, "b*": 1, "C*": 2}, "sunlight_absorbed_by_an_opaque_piece_percent": 29, "daylight_through_a_10_nm_film_percent": 22, "width_of_hyperbolic_range_eV": 0.0, "absorption_of_a_small_sphere_in_water_um2_per_um3": {"400 to 700 nm": 15, "700 to 1350 nm": 3.4}, "mean_interband_ε2_from_800_to_2500_nm": 58}, "ground_state": {"method": "r²SCAN", "program": "dft", "energy_above_hull_meV_per_atom": 38, "magnetic_order": "antiferromagnetic", "kind_of_order_is_decided_in_this_method": false}, "notes_on_the_results": {"notes": ["The free electrons' plasma energy is 4.89 eV (5.6 across c and 3.0 along c). The plasmon is given for light polarised across c, where the crystal conducts best. With the transitions between bands, the lowest plasmon lies at 11.77 eV, where that polarisation's ε₁ rises through zero and ε₂, with the free electrons' part, is 1.8.", "For light polarised across c, the ε₂ of the transitions between bands is already over 1 at 0.3 eV, the lowest energy that is looked at, so no onset is given. A clear window, in which it stays under 1 just above the plasmon, is looked for only where the plasmon lies under 5 eV.", "The absorption of a small sphere of it in water has no strong, clear peak between 0.5 and 5 eV, but rises to 74 μm² per μm³ by 5 eV. The sphere's plasmon needs ε₁ near −3.5 and a small ε₂.", "The remaining notes are on the crystal's structure and ground state.", "The magnetic order is undecided, since the lowest states are too close to rank with confidence."]}, "run_times": {"this_property": ["r²SCAN single point with independent-particle optics (12 atoms, 784 k-points, 201 bands, k·p interpolation between the k-points, spin-polarised): 2.8 min on 16 vCPUs (AMD EPYC)."]}}